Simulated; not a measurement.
{"formula": "GeSe", "space_group": "Pnma", "property": "phonon-limited carrier mobility", "of": {"carriers": "holes"}, "method": {"name": "An attempt at the iterated Boltzmann equation with all phonons and electron–phonon matrix elements in PBEsol at the structure given, dipoles and quadrupoles included, on bands that our own script fitted to HSE06's, with spin–orbit coupling in the bands but not in the permittivities", "program": "ABINIT 10.8.3, and our DFT code for HSE06's bands"}, "notes": ["The remaining notes are on the crystal's structure and ground state.", "A real form can lie above another if it is made at high pressure or temperature. DFT can also misrank two forms, as r²SCAN puts rutile above anatase, and hcp Co above bcc."], "caution": "Some of these results are doubtful; see the notes after them.", "structure": {"cell": {"a": 10.957, "b": 3.798, "c": 4.547}, "sites": [["Ge", "4c", 0.1242, 0.25, 0.1164], ["Se", "4c", 0.3518, 0.25, 0.9896]], "relaxed_in": "r²SCAN+rVV10", "starting_structure": "a measured one from the Crystallography Open Database"}, "values": {"drift_mobility_300K_cm2_per_V_s": null}, "ground_state": {"method": "r²SCAN+rVV10", "program": "our DFT code", "energy_above_hull_meV_per_atom": 29, "magnetic_order": "none"}, "notes_on_the_results": {"notes": ["No value is given, since our fit of PBEsol's bands to HSE06's misses some of HSE06's levels near the edge by too much. The valleys that are named are PBEsol's, so their places and number may be wrong, above all if it inverts the bands.", "The run's numbers follow all the same, and may be far off. Its mobility at 300 K came out at 24 cm²/(V s) as a mean over directions, with 37 along a, 18 along b and 19 along c.", "Of the holes, 93% lie in one valley at Γ and 7% in two valleys near k = (0, 0, 0.31) in the cell's reciprocal vectors (60 meV further from the gap). HSE06 can misplace one valley against another by 0.1 eV, which could change the mobility severalfold. The valleys' places and number are PBEsol's.", "Averaged over the holes at 300 K, their conductivity mass is 0.95 mₑ as a mean over directions and their density-of-states mass, for all the valleys together, 1.24 mₑ. The mobility and that conductivity mass imply that they lose their momentum every 13 fs.", "With PBEsol's gap widened by 0.58 eV, and without spin–orbit coupling, the electronic permittivity is 13.0 and the static one 19.9 as a mean over directions. The difference between their inverses, 0.027, and the polar phonons' energy set how strongly those of long wavelength scatter. The highest phonon has 28 meV. At shorter wavelengths the scattering keeps more of PBEsol's own screening.", "With a third as many wavevectors for the carriers, the mobility is 10% higher, so a finer mesh would probably lower it further.", "The phonon that bends the layers is hard to interpolate, and its speed wasn't corrected, so the scattering by it may be wrong.", "The remaining notes are on the crystal's structure and ground state.", "The crystal lies 29 meV per atom above another structure of this formula, one from Alexandria in space group R-3m.", "At its size, the gap in r²SCAN+rVV10 is typically 20 to 40% too narrow, by our tests, and can be under half the real one."], "on_the_method": {"known_error": "It leaves out defects, dopants, polarons and two-phonon scattering, and our tests, in which ten mobilities came out 0.7 to 3.2 times those measured, had no run that failed a check, as this one did."}}, "run_times": {"this_property": ["ABINIT, PBEsol search for band valleys with its ground state (8 atoms, bands with spin–orbit coupling): 24 min on 32 vCPUs (AMD EPYC).", "ABINIT, PBEsol DFPT electron–phonon coupling with its ground state and iterative Boltzmann mobilities (8 atoms, 32-point q-mesh, k-meshes up to 16×32×28 near the band edge, bands with spin–orbit coupling): 2.5 h on 60 vCPUs (Intel Xeon)."]}}